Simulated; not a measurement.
{"formula": "Zn4SeS3", "space_group": "P-43m", "property": "a dopant's or impurity's charge states, levels and formation energy", "of": {"defect": "interstitial Cl"}, "series": ["Guests between the atoms in Zn4SeS3 (P-43m)", "Cl between the atoms in different crystals"], "results": {"r²SCAN": {"method": {"name": "r²SCAN supercell at one k-point, searched from several starting structures in PBEsol, with more supplied afterwards, corrected for its size, and set against HSE06's band edges, with the energies of the states that are stable or nearly so from a larger supercell of 96 atoms", "program": "VASP 6.6.1 for the supercells and the alignment of the band edges, and our DFT code for the host's permittivities, gap in HSE06 and competing phases, with our own scripts for the search, the relaxations and the size correction", "known_error": "As it's run here, against 10 measured levels of interstitials (all in Si or Ge), this method was 0.08 eV off on average, or 7% of the gap (18% at worst), where guessing mid-gap is 27% off. Any that it didn't find in the gap (2) count as at its edge. That passed our mark. The tests of the method as it's run here weren't blind: the calculation, and our rules for which values count, were refined after results on those cases had been seen, though nothing was fitted to them. Formation energies were checked only for 8 interstitial 3d metals in Si, and were 0.43 eV (16%) from measured ones on average, and mostly too low.", "formation_energies": "They are VASP's, all shifted by under 0.01 eV, which is our DFT code's difference from it on single points at a charge of +1, each with its own elements. That is because VASP's PAW files here are lighter."}, "values": {"host_band_gap_in_HSE06_eV": 3.03, "stable_charges": [1, -1], "further_charges_may_be_stable": true, "transition_levels": [{"charges": "+1/-1", "above_valence_band_eV": 1.62}], "formation_energy_with_fermi_level_at_valence_band_top_eV": {"+1": 1.67, "0": 3.52, "-1": 4.92}, "formation_energy_with_fermi_level_in_mid_gap_eV": 3.19, "growth_for_these_energies": {"favours_the_defect": "most", "chemical_potentials_from_elements_at_0_K_eV": {"Cl": -1.22}, "in_equilibrium_with": ["the phases into which the crystal would decompose, in its place", "elemental Se", "solid ZnSe from the Materials Project", "solid ZnCl₂ from the Materials Project"]}, "capture_of_a_carrier": {"charge_before": 0, "captures": "electron", "zero_phonon_line_eV": 1.64, "relaxation_energy_eV": 1.16, "huang_rhys_factor": null, "classical_barrier_to_nonradiative_capture_eV": 0.05, "emission_peak_if_radiative_eV": null, "emission_width_at_300_K_eV": null}}, "bader_charges": {"method": "Bader's partition of r²SCAN's density in our DFT code, on VASP's structures and spins, in units of e. They are usually much smaller than formal charges.", "by_the_cell's_charge": {"+2": {"guest": -0.64, "nearest_neighbours": [{"element": "Zn", "count": 4, "mean_charge": 0.96, "in_the_perfect_crystal": 0.93}]}, "+1": {"guest": -0.66, "nearest_neighbours": [{"element": "Zn", "count": 4, "mean_charge": 0.95, "in_the_perfect_crystal": 0.93}]}, "−1": {"guest": -0.66, "nearest_neighbours": [{"element": "Zn", "count": 4, "mean_charge": 0.99, "in_the_perfect_crystal": 0.93}]}}}, "second_code": {"method": "Our DFT code repeated the stable states in r²SCAN as single points on VASP's structures and spins, with its own PAW files and its own energies of the elements. It then searched each for a lower electronic state, with the spin free and the atoms held. The structures, the band edges, any change in a larger supercell and any hydrogen-like estimate are taken from the first calculation, so those aren't checked.", "levels_above_valence_band": {"(+1/−1)": {"VASP_eV": 1.62, "dft_eV": 1.6, "difference_as_percent_of_the_gap": -0.7}}, "formation_energy_from_the_elements_in_mid_gap": {"VASP_eV": 1.96, "dft_eV": 1.97, "difference_as_percent": 0.1}, "search_by_charge": {"+2": "It found no state more than 0.05 eV lower.", "+1": "It found no state more than 0.05 eV lower.", "−1": "It found no state more than 0.05 eV lower."}}, "g0w0": {"method": "Our DFT code ran G₀W₀ from r²SCAN, without spin–orbit coupling, on the host's own cell, with a k-mesh of 3×3×3, and on the defect's closed shells, with the supercell's 48 sites and one k-point. A closed shell's quasiparticle gives the level with the atoms held, and our own code corrects that for the cell's size, taking its charge as a point. VASP's energy of the relaxation that follows is added where an electron leaves, and subtracted where one arrives. A level that takes several electrons at once is the mean of its steps. These levels weren't converged in the cell's size or checked against measurements, and a d or f level can depend strongly on the functional from which G₀W₀ starts.", "host's_gap_eV": 3.4, "levels": {"(+1/−1)": {"r²SCAN's_level_as_percent_of_HSE06's_gap": 53, "G₀W₀'s_level_above_its_valence_band_eV": 1.8, "as_percent_of_its_gap": 53, "steps": [{"from_charge": 1, "to_charge": 0, "G₀W₀'s_level_with_the_atoms_held_eV": 4.26, "r²SCAN's_relaxation_energy_eV": 1.95, "change_in_a_larger_supercell_eV": -0.02}, {"from_charge": -1, "to_charge": 0, "G₀W₀'s_level_with_the_atoms_held_eV": 0.34, "r²SCAN's_relaxation_energy_eV": 1.06, "change_in_a_larger_supercell_eV": -0.09}]}}}}, "HSE06": {"method": {"name": "HSE06 supercell at one k-point, with the atoms relaxed from where r²SCAN left them after a search in PBEsol, and from the structures that were supplied afterwards, and corrected for its size, with r²SCAN's changes of energy in a larger supercell of 96 atoms", "program": "Our DFT code, after the semilocal runs in VASP 6.6.1, with our own scripts for the search, the relaxations and the size correction", "known_error": "As it's run here, against 9 measured levels of interstitials (all in Si or Ge), this method was 0.13 eV off on average, or 12% of the gap (28% at worst), where guessing mid-gap is 26% off. Any that it didn't find in the gap (2) count as at its edge. That missed our pass mark, since it lacked over a fifth of the levels. It gave no value for 1 more. The tests of the method as it's run here weren't blind: the calculation, and our rules for which values count, were refined after results on those cases had been seen, though nothing was fitted to them."}, "values": {"host_band_gap_eV": 3.03, "stable_charges": [1, -1], "transition_levels": [{"charges": "+1/-1", "above_valence_band_eV": 1.65, "below_conduction_band_eV": 1.38}], "further_charges_may_be_stable": true}}, "DD-RSH-CAM": {"method": {"name": "DD-RSH-CAM supercell at one k-point, with the atoms relaxed from where r²SCAN left them after a search in PBEsol, and from the structures that were supplied afterwards, and corrected for its size, with r²SCAN's changes of energy in a larger supercell of 96 atoms", "program": "Our DFT code, after the semilocal runs in VASP 6.6.1, with our own scripts for the search, the relaxations and the size correction", "known_error": "As it's run here, against 9 measured levels of interstitials (all in Si or Ge), this method was 0.23 eV off on average, or 20% of the gap (54% at worst), and mostly too high, where guessing mid-gap is 26% off. Any that it didn't find in the gap (2) count as at its edge. That missed our pass mark, since it lacked over a fifth of the levels. It gave no value for 1 more. The tests of the method as it's run here weren't blind: the calculation, and our rules for which values count, were refined after results on those cases had been seen, though nothing was fitted to them."}, "values": {"host_band_gap_eV": 3.71, "stable_charges": [1, -1], "further_charges_may_be_stable": true, "transition_levels": [{"charges": "+1/-1", "above_valence_band_eV": 1.97, "below_conduction_band_eV": 1.73}]}}}, "formation_energy_from_the_elements_in_mid_gap": {"about": "The guest comes from its element at 0 K, and any atom that it replaces returns to its own, so no compound limits their chemical potentials. The Fermi level is in the middle of HSE06's gap, and each method has its own lowest charge there. The elements have r²SCAN's structures and magnetic orders in each method, but for weak moments and moves worth under 0.05 eV, and any change that r²SCAN found in a larger supercell is added in each. Unless it's noted otherwise, the r²SCAN and rev-vdW-DF2 values are VASP's, shifted by our DFT code's difference from it on single points in r²SCAN. The HSE06 value comes from the same code and supercells as its levels, with no dispersion forces. The rev-vdW-DF2 value comes from single points in VASP on r²SCAN's structures and spins, at each charge within 0.5 eV of the lowest in r²SCAN. HSE06's and rev-vdW-DF2's formation energies haven't been checked against measurements.", "r²SCAN": {"program": "VASP, shifted towards our DFT code", "charge": 1, "energy_eV": 1.97}, "HSE06": {"program": "our DFT code", "charge": 1, "energy_eV": 2.18, "by_charge_with_fermi_level_at_valence_band_top_eV": {"+1": 0.66, "−1": 3.96}}, "rev-vdW-DF2": {"program": "VASP, shifted towards our DFT code", "charge": 1, "energy_eV": 1.9}, "agreement": {"on_the_sign": "they agree", "spread_eV": 0.28, "spread_as_percent_of_the_mean_size": 14}}, "explaining_quantities": {"about": "These are for the first supercell, and the charges that came out stable, except those whose energy is only an estimate. Each functional relaxes from the last one's structure, and stops once it's predicted to gain under 8 meV more (16 in r²SCAN, after its first step), so distances may be a few hundredths of an Å off its own minimum, or still the last one's. One k-point can split bonds that should be equal, by as much as 6% for a soft centre in a narrow gap, and so a splitting of that size doesn't show a real distortion. A guest's move off its site may be false too. Orbitals are Kohn–Sham ones at the supercell's one k-point, which misses the band edges, and count from that functional's own valence-band top with no correction for the cell's charge, so they aren't transition levels. The nearest atoms needn't all be bonded.", "host_band_edges_on_r²SCAN's_structure_with_the_mean_potentials_aligned": {"r²SCAN": {"valence_band_top_eV": 0.0, "conduction_band_bottom_eV": 2.4}, "HSE06": {"valence_band_top_eV": -0.42, "conduction_band_bottom_eV": 2.62}}, "host_static_permittivity_in_r²SCAN_principal_values": [8.8, 8.8, 8.8], "r²SCAN": {"moments_and_shares": "within VASP's atomic spheres", "by_charge": {"+2": {"is_settled": false, "nearest_atoms_Å": {"Zn": [2.48, 2.59, 2.6, 2.68], "S": [3.08]}, "largest_move_of_a_host_atom_Å": 2.91, "the_cell's_moment_μB": 1, "moment_on_the_guest_μB": 0.01, "highest_filled_orbital": {"eV": -0.29, "percent_on_the_guest": 0}, "lowest_empty_orbital": {"eV": 0.18, "percent_on_the_guest": 2}}, "+1": {"nearest_atoms_Å": {"Zn": [2.49, 2.59, 2.59, 2.69]}, "largest_move_of_a_host_atom_Å": 2.91, "the_cell's_moment_μB": 0, "highest_filled_orbital": {"eV": 0.07, "percent_on_the_guest": 2}, "lowest_empty_orbital": {"eV": 3.42, "percent_on_the_guest": 5}}, "-1": {"nearest_atoms_Å": {"Zn": [2.35, 2.35, 2.35, 2.35]}, "largest_move_of_a_host_atom_Å": 0.25, "the_cell's_moment_μB": 0, "highest_filled_orbital": {"eV": 0.01, "percent_on_the_guest": 18}, "lowest_empty_orbital": {"eV": 3.99, "percent_on_the_guest": 1}}}}, "HSE06": {"moments_and_shares": "Hirshfeld's and Voronoi's, in our DFT code", "by_charge": {"+1": {"nearest_atoms_Å": {"Zn": [2.49, 2.58, 2.58, 2.67]}, "largest_move_of_a_host_atom_Å": 2.91, "the_cell's_moment_μB": 0, "highest_filled_orbital": {"eV": 0.04, "percent_on_the_guest": 1}, "lowest_empty_orbital": {"eV": 4.16, "percent_on_the_guest": 7}}, "-1": {"nearest_atoms_Å": {"Zn": [2.35, 2.35, 2.35, 2.36], "S": [2.92, 2.93, 2.93, 2.93]}, "largest_move_of_a_host_atom_Å": 0.22, "the_cell's_moment_μB": 0, "highest_filled_orbital": {"eV": 0.01, "percent_on_the_guest": 16}, "lowest_empty_orbital": {"eV": 4.65, "percent_on_the_guest": 1}}}}, "DD-RSH-CAM": {"moments_and_shares": "Hirshfeld's and Voronoi's, in our DFT code", "by_charge": {"+2": {"is_settled": false, "nearest_atoms_Å": {"Zn": [2.46, 2.55, 2.56, 2.64], "S": [3.04]}, "largest_move_of_a_host_atom_Å": 2.89, "the_cell's_moment_μB": 1, "moment_on_the_guest_μB": 0.01, "highest_filled_orbital": {"eV": -0.22, "percent_on_the_guest": 0}, "lowest_empty_orbital": {"eV": 1.5, "percent_on_the_guest": 2}}, "+1": {"nearest_atoms_Å": {"Zn": [2.47, 2.55, 2.56, 2.65]}, "largest_move_of_a_host_atom_Å": 2.9, "the_cell's_moment_μB": 0, "highest_filled_orbital": {"eV": 0.14, "percent_on_the_guest": 1}, "lowest_empty_orbital": {"eV": 4.8, "percent_on_the_guest": 7}}, "-1": {"nearest_atoms_Å": {"Zn": [2.34, 2.34, 2.34, 2.34]}, "largest_move_of_a_host_atom_Å": 0.23, "the_cell's_moment_μB": 0, "highest_filled_orbital": {"eV": 0.01, "percent_on_the_guest": 15}, "lowest_empty_orbital": {"eV": 5.31, "percent_on_the_guest": 1}}}}}, "structure": {"host": {"relaxed_in": "r²SCAN", "relaxed_by": "our DFT code", "cell": {"a": 5.459}, "sites": [["Zn", "4e", 0.2564, 0.2564, 0.2564], ["Se", "1a", 0, 0, 0], ["S", "3c", 0, 0.5, 0.5]], "starting_structure": "an ordered model of a disordered alloy, made by putting other elements into a structure from the Materials Project or the Crystallography Open Database and relaxing it with the learned potential PET-OMat"}, "defect_in_r²SCAN": {"supercell_vectors_Å": [[-5.459, -5.459, 5.459], [-5.459, 5.459, 5.459], [-5.459, 0.0, -10.918]], "the_16_nearest_atoms_from_the_guest_by_charge_Å": {"+2, not settled": [["Zn", 1.49, -1.31, -1.49], ["Zn", -1.49, 1.58, -1.41], ["Zn", -1.49, -1.38, 1.63], ["Zn", 1.78, 1.3, 1.53], ["S", -0.24, 1.91, 2.4], ["S", 2.61, 0.37, -2.59], ["S", 0.02, -2.59, -2.67], ["Se", -2.75, -2.58, 0.04], ["S", -2.72, 0.13, -2.66], ["Se", 2.82, -2.58, 0.04], ["S", 0.05, -2.58, 2.83], ["S", -0.08, 2.89, -2.64], ["Se", -2.71, 2.89, 0.18], ["Se", 2.73, 2.91, 0.13], ["S", -2.89, -0.01, 2.85], ["S", 2.94, -0.04, 2.87]], "+1": [["Zn", 1.54, -1.29, -1.48], ["Zn", -1.49, 1.63, -1.36], ["Zn", -1.48, -1.32, 1.66], ["Zn", 1.69, 1.36, 1.58], ["S", -0.28, 1.9, 2.48], ["S", 0.03, -2.52, -2.66], ["S", 2.62, 0.41, -2.57], ["Se", -2.75, -2.55, 0.07], ["S", -2.72, 0.17, -2.61], ["S", 0.04, -2.53, 2.86], ["Se", 2.84, -2.58, 0.07], ["S", -0.1, 2.93, -2.62], ["Se", -2.69, 2.96, 0.22], ["Se", 2.71, 2.95, 0.18], ["S", -2.9, 0.01, 2.89], ["S", 2.91, 0.0, 2.89]], "-1": [["Zn", -1.35, -1.37, -1.35], ["Zn", -1.36, 1.35, 1.36], ["Zn", 1.36, -1.35, 1.36], ["Zn", 1.37, 1.36, -1.35], ["S", 0.01, 2.96, 0.01], ["S", 0.0, -0.02, -2.96], ["S", 0.01, -0.02, 2.97], ["S", -2.97, -0.03, -0.01], ["S", 2.97, -0.01, 0.02], ["S", 0.01, -2.98, 0.0], ["Zn", -1.34, 4.18, -1.35], ["Zn", -1.35, 1.33, -4.19], ["Zn", 1.36, 1.32, 4.2], ["Zn", -4.2, 1.31, -1.37], ["Zn", 1.37, 4.2, 1.36], ["Zn", 4.21, -1.38, -1.31]]}}}, "notes": {"on all the methods": ["Charges from +2 to −1 were calculated, in a supercell of 48 atoms whose images lie 9.5 Å apart. There, at one mean-value k-point, away from Γ, VASP relaxed 98 defect structures with PBEsol, and then, with r²SCAN, the best at each charge that the defect held. A relaxation stops, often at its first step in the second functional, once it is predicted to gain under 4 meV more in the first or 8 meV in the second (16 after its first step), and that gain is counted. One that runs out of steps may have up to 50 meV left. The size correction (after Kumagai and Oba) uses a static permittivity of 8.8. Of the structures in PBEsol, 72 began from random places, at charges of +1, 0 and −1. An earlier best structure at each such charge was also relaxed further in PBEsol, towards a tolerance of 0.2 meV. Where PBEsol left other forms near the best there, the lowest few were relaxed in r²SCAN too. Last, one in PBEsol began from the best structure of a nearby charge. That stage, with its finds carried to nearby charges, lowered the first supercell's own state by 0.25 eV at +1 and 0.42 eV at 0. Since the first supercell's size can decide between close structures, two more of them, at charges of +1 and −1, were relaxed in r²SCAN in a larger one too. No clearly lower state came of that. After all that, two more structures were supplied, since other runs of ours suggested a lower state or a further stable charge. At +2 and +1 there were two that we had reached by relaxations, at this charge or others, from a starting structure with the guest in a host atom's place and that atom beside it. Each was relaxed in r²SCAN in the first supercell and, if it was sound there, in the larger one, which decides. That lowered r²SCAN's own state by 0.19 eV at +1. At +2 it gave the only state that the defect holds by itself in r²SCAN. This study's search in PBEsol hadn't reached +2. Each form that we had reached so was also tried in PBEsol at any nearby charge where it seemed promising, and only the best were supplied.", "But for what was supplied, only its likeliest places and some random ones were calculated, so a lower one may have been missed.", "A guest that takes a host atom's site, and leaves that atom between the others, can count as this defect too, but the search often misses such forms. The values aren't compared with those of the two as separate defects, which may cost less.", "Only the nearest neighbours are listed, so longer bonds may be left out.", "Every value leaves out spin–orbit coupling, which in r²SCAN narrows the host's gap by 0.05 eV (2%).", "The host was relaxed with its symmetry kept. On a coarser k-mesh that both codes took, VASP's gap with the supercell's PAW files differs from our DFT code's in HSE06 by −0.020 eV (−0.7%), and in DD-RSH-CAM by −0.018 eV (−0.5%).", "DD-RSH-CAM's share of exact exchange comes from the electronic permittivity in r²SCAN, and wasn't made self-consistent. Fitted to the screening in the random-phase approximation on r²SCAN's bands, its inverse range is 1.28 Å⁻¹.", "The search can still miss a lower structure. In 91 settled defects of a random sample, twelve further random starting structures at each charge that they held lowered the least energy at some Fermi level by over 0.1 eV in 11, in r²SCAN's first supercell. The median of those falls was 0.4 eV (17% of the gap), and the largest 1.9 eV. Counting unstable charges too, 27 of 424 states fell by over 0.1 eV. This record's search had one more round than was tested there, and how often that still misses a structure wasn't measured.", "At a charge of +1 and 0, the search's last stage replaced its earlier state, for a gain of under 0.5 eV. That earlier state could still be the lower in a larger supercell or a hybrid.", "To scale any error here, 0.1 eV is 3.3% of this crystal's gap in HSE06. The tests and other runs of ours that the methods' notes cite mostly used earlier builds of the programs."], "on r²SCAN": ["Aligned by the mean electrostatic potential, HSE06's valence-band top lies 0.42 eV below r²SCAN's, and its conduction-band bottom 0.22 eV above r²SCAN's, whose gap is 2.40 eV with the supercell's settings. Unless it is said below, a deep level stays put while those edges move, so its depth changes by that edge's shift.", "With r²SCAN, VASP also relaxed the states that are stable or nearly so in a larger supercell, of 96 atoms whose images lie 13.4 Å apart, and corrected them likewise. That changed their energies by +0.11 eV at +2, +0.03 eV at +1, +0.01 eV at 0 and −0.08 eV at −1. The results include those changes, while the structures and the relaxation that follows a capture are the first cell's. Any other charge takes the change of the nearest one that was repeated. Counting from the valence-band top, the first cell alone gave (+2/+1) at 0.16 eV; (+1/−1) at 1.68 eV. Not all of that is settled.", "The level (+1/−1) takes more than one electron at once (negative U), and there the charge 0 lies 0.23 eV higher. It isn't clear whether one of its orbitals shifts with a band edge from r²SCAN to HSE06, which leaves its level (+2/+1) unsettled.", "At a charge of −1, it has 4 Zn at 2.35 Å. At a charge of +1, it has 4 Zn at 2.49 to 2.69 Å, and one S atom has moved 2.9 Å away from it, and two S have formed a bond of 2.03 Å. At a charge of +2, with one unpaired electron and 67% of the atoms' spin on two S, it has 4 Zn at 2.48 to 2.68 Å, and one S atom has moved 2.9 Å away from it, and two S have formed a bond of 1.97 Å.", "These energies put the crystal 8 meV per atom above its competing phases of other formulas, which is within the functional's error, so it is taken as level with them, which narrows the chemical potentials' range or fixes them. From its element at 0 K, whatever else that would form, it costs 1.22 eV less.", "At a charge of 0 the defect can capture an electron from the conduction-band bottom, which frees 1.64 eV. The atoms then move, by 13.2 amu^½ Å in mass-weighted distance, and give 1.16 eV to phonons, so the emission peaks at 0.48 eV. Of that relaxation, 0.09 eV is the correction for the cell's size, mostly for the ions' polarisation beyond it. The motion and its forces are only those within the cell. By the forces that set off that motion, the phonons' mean energy is 28 meV. That makes the band 0.42 eV wide at half its height in the cold, and 0.60 eV at 300 K. The two states' parabolas cross 0.05 eV up, which is the classical barrier to capture without light. Any error in HSE06's gap passes into these energies. This capture is at the level (0/−1), 1.39 eV above the valence-band top and 1.64 eV below the conduction-band bottom. That isn't among the levels above, since the state at a charge of 0 misses being stable by 0.23 eV where it comes nearest. In that state, with one unpaired electron and 62% of the atoms' spin on one S, it has 2 Zn at 2.28 to 2.40 Å and 1 S at 2.53 Å, and one S atom has moved 1.2 Å away from it. Stiff modes rule the phonons' mean energy, and far softer ones the atoms' motion, so that Huang–Rhys factor can't be trusted. By these energies so much of what the capture frees goes to phonons that it would hardly give light, so its peak and width are only for information. In our tests of an earlier version of this method in GaN, emission peaks were 0.15 to 0.9 eV too low, or 4 to 26% of its gap.", "The study stops at a charge of +2, though the defect may have more electrons to lose. So a level may be missing, and the formation energy too high where the Fermi level is low.", "At a charge of +2 the last hole lies on the host, is repelled by the defect, and is bound by less than the valence-band top moves from r²SCAN to HSE06, so that charge isn't counted. Whether a charge more positive than +1 is stable isn't known, since that turns on an energy that this method can't give.", "These numbers aren't settled, and are only for information. With the Fermi level at the valence-band top, the formation energy came out at 1.59 eV at a charge of +2. Counted from the valence-band top, the runs put the level (+2/+1) at 0.08 eV.", "Cl₂ is taken as no richer than at 1000 K and 1 bar, and all else is at 0 K.", "HSE06 often makes so wide a gap too narrow, by a few tenths of an eV or, in the widest, by over 2 eV, so levels may lie further from one edge or both than is given, and one just inside the true gap may be missed. The edges' error also passes into the formation energies of charged states, and of those with a shallow or localised carrier.", "The chemical potentials rest on energies at 0 K in r²SCAN, by our DFT code, of the elements, the host and any competing phases, each relaxed within its symmetry and searched for lower magnetic states in small cells. Those phases were picked from lists of known and predicted crystals by earlier calculations and learned potentials' estimates, so one may have been missed. Unmeasured cells that seem to be only the host with a little of the guest weren't counted.", "At a charge of +2 and +1 it has in effect taken one S's site in the first supercell, so the atom without a site is the host's."], "on HSE06": ["Our DFT code then relaxed the perfect cell and five of the defect's structures in HSE06, on the same lattice. The perfect cell's atoms hardly moved. The valence-band top and the gap of 3.03 eV are HSE06's by our DFT code for the crystal's own cell, whose atoms were relaxed likewise, but on a k-mesh and with its symmetry kept. That hardly changed the gap.", "At each structure's end our DFT code searched for a lower electronic state, with the net spin free. The atoms were held in that search, so it can miss a state that is lower only once they have moved. For the states that count it found none more than 0.03 eV lower.", "Last, this hybrid relaxed the defect straight from each supplied structure. At +2 and +1 that gave the state that counts, whose gain on relaxing is from there.", "With r²SCAN, VASP also relaxed the states that are stable or nearly so in a larger supercell, of 96 atoms whose images lie 13.4 Å apart, and corrected them likewise. That changed their energies by +0.11 eV at +2, +0.03 eV at +1, +0.01 eV at 0 and −0.08 eV at −1. HSE06 wasn't run in that cell, and its energies at those charges are given the same changes. Any other charge takes the change of the nearest one that was repeated.", "As the Fermi level rises through the gap, the defect's charge goes from +1 to −1. (+1/−1) lies 1.65 eV above the valence-band top and 1.38 eV below the conduction-band bottom. It takes more than one electron at once (negative U), and there the charge 0 lies 0.32 eV higher.", "Counting from the valence-band top, the study from r²SCAN's energies, in the same gap, has (+2/+1) at 0.08 eV; (+1/−1) at 1.62 eV. Not all of that study's levels are settled.", "At a charge of −1, it has 4 Zn at 2.35 Å. At a charge of +1, it has 4 Zn at 2.49 to 2.67 Å, and one S atom has moved 2.9 Å away from it, and two S have formed a bond of 2.03 Å.", "The defect's own relaxation in HSE06 gained 0.02 eV at +2, 0.01 eV at +1, 0.01 eV at 0 and 0.01 eV at −1.", "The following capture's numbers are only for information, and aren't settled, since one of its two states isn't counted as stable. At a charge of 0 the defect can capture an electron from the conduction-band bottom, which frees 1.70 eV. Of that relaxation, 0.09 eV is the correction for the cell's size, mostly for the ions' polarisation beyond it. The motion and its forces are only those within the cell. By the forces that set off that motion, the phonons' mean energy is 29 meV, and so the Huang–Rhys factor is 44. That makes the band 0.46 eV wide at half its height in the cold, and 0.64 eV at 300 K. The two states' parabolas cross 0.03 eV up, which is the classical barrier to capture without light. Any error in HSE06's gap passes into these energies. This capture is at the level (0/−1), 1.33 eV above the valence-band top and 1.70 eV below the conduction-band bottom. That isn't among the levels above, since the state at a charge of 0 misses being stable by 0.32 eV where it comes nearest. In that state, with one unpaired electron and 59% of the atoms' spin on one S, it has 2 Zn at 2.29 to 2.39 Å and 1 S at 2.51 Å, and one S atom has moved 1.2 Å away from it.", "HSE06 often makes so wide a gap too narrow, by a few tenths of an eV or, in the widest, by over 2 eV, so levels may lie further from one edge or both than is given, and one just inside the true gap may be missed.", "The search was cut short on the side of more positive charges, so one that isn't counted may be stable near the valence band.", "At a charge of +1 it has in effect taken one S's site in the first supercell, so the atom without a site is the host's."], "on DD-RSH-CAM": ["Our DFT code then relaxed the perfect cell and five of the defect's structures in DD-RSH-CAM, on the same lattice. The perfect cell's atoms hardly moved. The valence-band top and the gap of 3.71 eV are DD-RSH-CAM's by our DFT code for the crystal's own cell, whose atoms were relaxed likewise, but on a k-mesh and with its symmetry kept. That widened the gap by 0.01 eV. DD-RSH-CAM's share of exact exchange falls from 100% at short range to 18% at long range, which is the inverse of the crystal's electronic permittivity, and is half way between at 0.4 Å.", "A charge of +2 isn't counted, since in r²SCAN the last carrier at +2 lies on the host, and is repelled by the defect.", "At each structure's end our DFT code searched for a lower electronic state, with the net spin free. The atoms were held in that search, so it can miss a state that is lower only once they have moved. For the states that count it found none more than 0.03 eV lower.", "Last, this hybrid relaxed the defect straight from each supplied structure. At +2 and +1 that gave the state that counts, whose gain on relaxing is from there.", "With r²SCAN, VASP also relaxed the states that are stable or nearly so in a larger supercell, of 96 atoms whose images lie 13.4 Å apart, and corrected them likewise. That changed their energies by +0.11 eV at +2, +0.03 eV at +1, +0.01 eV at 0 and −0.08 eV at −1. DD-RSH-CAM wasn't run in that cell, and its energies at those charges are given the same changes. Any other charge takes the change of the nearest one that was repeated.", "As the Fermi level rises through the gap, the defect's charge seems to go from +2 to +1, then −1. (+2/+1) isn't settled, and came out 0.35 eV above the valence-band top and 3.36 eV below the conduction-band bottom. (+1/−1) lies 1.97 eV above the valence-band top and 1.73 eV below the conduction-band bottom. It takes more than one electron at once (negative U), and there the charge 0 lies 0.36 eV higher.", "Counting from the valence-band top, the study from r²SCAN's energies, in HSE06's gap of 3.0 eV, has (+2/+1) at 0.08 eV; (+1/−1) at 1.62 eV. Not all of that study's levels are settled.", "At a charge of −1, it has 4 Zn at 2.34 Å. At a charge of +1, it has 4 Zn at 2.47 to 2.65 Å, and one S atom has moved 2.9 Å away from it, and two S have formed a bond of 2.02 Å. At a charge of +2, with one unpaired electron and 73% of the atoms' spin on two S, it has 4 Zn at 2.46 to 2.64 Å, and one S atom has moved 2.9 Å away from it, and two S have formed a bond of 1.95 Å.", "The defect's own relaxation in DD-RSH-CAM gained 0.04 eV at +2, 0.03 eV at +1, 0.02 eV at 0 and 0.02 eV at −1.", "The following capture's numbers are only for information, and aren't settled, since one of its two states isn't counted as stable. At a charge of 0 the defect can capture an electron from the conduction-band bottom, which frees 2.10 eV. Of that relaxation, 0.09 eV is the correction for the cell's size, mostly for the ions' polarisation beyond it. The motion and its forces are only those within the cell. By the forces that set off that motion, the phonons' mean energy is 29 meV, and so the Huang–Rhys factor is 49. That makes the band 0.47 eV wide at half its height in the cold, and 0.67 eV at 300 K. The two states' parabolas cross 0.08 eV up, which is the classical barrier to capture without light. Any error in DD-RSH-CAM's gap passes into these energies. This capture is at the level (0/−1), 1.61 eV above the valence-band top and 2.10 eV below the conduction-band bottom. That isn't among the levels above, since the state at a charge of 0 misses being stable by 0.36 eV where it comes nearest. In that state, with one unpaired electron and 61% of the atoms' spin on one S, it has 2 Zn at 2.29 to 2.38 Å and 1 S at 2.51 Å, and one S atom has moved 1.2 Å away from it.", "The study stops at a charge of +2, though the defect may have more electrons to lose. So a level may be missing where the Fermi level is low.", "The search can miss holes that are trapped on separate anions, and the hybrid was given a further start for them only where its notes say so, on one choice of atoms. So a state with several holes may lie lower than any here, by some tenths of an eV or more, which would move or add levels on the valence band's side.", "At a charge of +2 and +1 it has in effect taken one S's site in the first supercell, so the atom without a site is the host's."]}, "run_times": ["HSE06 single point, with a search for lower states, in our DFT code, 2 runs (48 to 49 atoms): 54 to 348 s each on 8 vCPUs (AMD EPYC, Intel Xeon).", "HSE06 relaxation, with a search for lower states, in our DFT code, 5 runs (48 to 49 atoms): 95 to 345 s each on 8 vCPUs (AMD EPYC, Intel Xeon).", "HSE06 band edges of the host in our DFT code, 2 runs (8 atoms): 11 s each on 16 vCPUs (AMD EPYC).", "HSE06 relaxation of the host's own cell in our DFT code (8 atoms): 12 s on 8 vCPUs (AMD EPYC).", "DD-RSH-CAM single point, with a search for lower states, in our DFT code, 2 runs (48 to 49 atoms): 245 to 465 s each on 8 vCPUs (Intel Xeon).", "DD-RSH-CAM relaxation, with a search for lower states, in our DFT code, 5 runs (48 to 49 atoms): 240 to 555 s each on 8 vCPUs (AMD EPYC, Intel Xeon).", "DD-RSH-CAM band edges of the host in our DFT code, 2 runs (8 atoms): 13 to 14 s each on 16 vCPUs (AMD EPYC).", "DD-RSH-CAM relaxation of the host's own cell in our DFT code (8 atoms): 11 s on 8 vCPUs (AMD EPYC).", "HSE06 relaxation, with a search for lower states, in our DFT code, 2 runs (49 atoms): 14 to 24 s each on one H100.", "DD-RSH-CAM relaxation, with a search for lower states, in our DFT code, 2 runs (49 atoms): 22 to 31 s each on one H100.", "HSE06 single point of a reference in our DFT code (2 atoms): 5 s on 8 vCPUs (AMD EPYC).", "r²SCAN single point, with a search for lower states, in our DFT code, 4 runs (48 to 49 atoms): 29 to 73 s each on 8 vCPUs (AMD EPYC, AMD EPYC 9755, Intel Xeon).", "r²SCAN single point of a reference in our DFT code (2 atoms): 7 s on 8 vCPUs (Intel Xeon).", "G₀W₀ of the host in our DFT code (8 atoms): 8 s on 16 vCPUs (AMD EPYC).", "G₀W₀ of a doped supercell in our DFT code, 2 runs (49 atoms): 113 to 210 s each on 16 vCPUs (AMD EPYC, AMD EPYC 9755)."]}